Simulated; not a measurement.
{"property": "capture of carriers at a defect's level", "host": "wurtzite ZnO", "formula": "ZnO", "space_group": "P6_3mc", "defect": "Li on a site of Zn next to N on a site of O", "symbol": "Li_Zn–N_O", "level": "(+3/+2)", "method": "Every value is calculated by DFT, and not measured, in our plane-wave PAW DFT code. Each is under its method's name: the screened hybrid HSE06; DD-r²SCAN, which is r²SCAN with a share of 1/ε∞ = 0.229 of unscreened exact exchange; the middle-range hybrid HISS; or plain r²SCAN, whose gap is too narrow. The cell has 140 sites, on r²SCAN's lattice, with one mean-value k-point and smooth cutoffs centred on 510 eV (HSE06 and HISS) and 540 eV (DD-r²SCAN and r²SCAN). Each charge's start came from a search of many sites, shapes and spins in r²SCAN and HSE06, on an earlier build. HSE06 relaxed those starts. To find two states that a downhill path joins, one charge's structure is then given the other charge and relaxed. Each method relaxed both states at those spins, and followed each along the line through the minima, with closed shells kept unpolarised. Lower electronic states were searched for at both minima's structures, and not at the other points. The points take a looser SCF tolerance than the default, which moved a test's energy by under 0.2 meV. Where the carrier leaves its orbital on the defect, the difference of the two curves is extended as a straight line. Levels have Kumagai and Oba's correction (Phys. Rev. B 89, 195205), and count from that method's own band edges. The ions beyond the cell are added, as a second vibration that a point charge displaces, to the relaxation energies, Huang–Rhys factors, light, barriers and cross-sections. Cross-sections follow Alkauskas, Yan and Van de Walle (Phys. Rev. B 90, 075202), on each method's anharmonic curves. All take HSE06's electron–phonon coupling with the bands within 26 meV of the edge, uncorrected for the cell's charge, and a point charge's Sommerfeld factor at HSE06's harmonic mean mass. That analysis is by our own code. There is no spin–orbit coupling, dispersion term, vibrational entropy or narrowing of the gap by vibrations.", "lab_check": {"result": "This kind missed most of the marks that were set before it was compared with measurements. Only its levels passed. The figures are HSE06's, mostly for Si, Ge and GaN, and no gate oxide or silicon nitride was checked.", "levels": "Passed in HSE06 and DD-r²SCAN, and missed in the other two. 55 of 57 were found, and missed by 0.13 eV on average (10% of the gap), and by up to 0.67. DD-r²SCAN's missed by 0.13, HISS's by 0.18 and r²SCAN's by 0.28. Differences within a host missed by 0.14 eV, which is 90% of their mean size, though those over 0.2 eV had the right sign in 93% of pairs. The only three in oxides (Ga₂O₃ and ZnO) were all about 0.4 eV too shallow (34 to 71% of their depth). HSE06's gaps of GaN and AlN are 8% too narrow, and the other hybrids' 5 to 16% too wide. Oxides' gaps may be further off.", "relaxation_energies": "Missed. 20 were too large by 0.17 eV on average (53% of the measured mean), as an offset and not a factor, and the other hybrids' were larger still. In GaN about 0.07 eV of that comes from how the measured ones are defined. Changes within a host were good to 28%, and those over 0.1 eV had the right sign in 96% of pairs. Ten phonon energies were 37% too low, largely as they leave out the ions beyond the cell.", "light": "Missed. All 16 energies were too low, by 0.45 eV on average (17%; DD-r²SCAN's missed by 12% and HISS's by 11%) and by up to 1.3 in ZnO, though changes over 0.2 eV within a host all had the right sign. Ten widths in GaN were within 11% on average, but their order was unreliable.", "cross_sections": "Missed badly. 30 of 44 got a value. The 16 that release under three times their relaxation energy were off by a median factor of 10, and by up to 10⁵. The other 14 were off by a median factor of about 6,000, and by up to 10¹⁰ or more, nearly all too low, as were all 7 at attractive centres.", "barriers": "Missed. The cross-sections' own had a value for only 11, which missed by 0.02 eV on average, or as much as their size. Of the 16 classical barriers on the curves, 8 were under 0.1 eV, and the rest were 0.12 to 2.3 eV. So a high barrier or a small cross-section here doesn't show that the real capture is slow."}, "known_error": "A random sample, of 69 levels of 25 defects, was repeated in HSE06 in a cell about twice as large, at one k-point. In gaps over 2 eV the levels moved by 0.3% of the gap on average, the relaxation energies by 1.5% of their mean and the barriers by 5% of theirs. In narrower gaps those were 1.3%, 7% and 27%, the last mostly in a few cases. Cross-sections typically moved under twofold, but at worst by over 10⁵ (in Ge). By the later, fuller set of those repeats, about one in nine distances between the minima, and one in seven Huang–Rhys factors, moved by 10% or more. Searching 26 crossings in all coordinates changed their barriers by about 20% of their mean, and lowered 5 by over 0.1 eV. In a small cell, VASP's HSE06 repeated 172 sums of the two relaxation energies to 0.3% of their mean in the wider gaps, and to 0.5% in the narrower. In one more it ended in another electronic state, and was 55% higher. A barrier that rests on an extended curve is rough. Searching 61 defects again, with three times the random moves, found a lower state at 7 of their 183 stable charges (4%).", "definitions": "Q is the mass-weighted distance along the straight line from the higher charge's minimum (x = 0) to the lower's (x = 1). A charge's relaxation energy is its energy at the other's structure above its own minimum. Its phonon energy is from the cell's curvature along Q about that minimum, and its Huang–Rhys factor counts the phonons in its relaxation. A barrier on the curves is the least classical energy at which the two states meet, with the carrier at its band's edge. Tunnelling or a crossing off the line can make a real activation energy far lower, and a repulsive centre's field adds to it. Marcus's is (released − λ)²/4λ, for the mean relaxation energy λ, where the two are within twofold. A capture is inverted if it releases more than the final charge's relaxation energy. Light's energies are vertical ones, between the level and that band's edge. They're given where they lie in the gap and both charges keep the carrier on the defect, and don't show that it glows. A width is at half height, for a Gaussian. It takes one vibration along the line for all those in the cell, and so is narrower than they would give wherever soft and stiff ones both take part. A cross-section is for direct capture by many phonons alone, into one final structure, and is the coefficient over √(3kT/m), with the density-of-states mass. It leaves out capture through excited or hydrogen-like states, other vibrations, Auger capture and light, so a real one can be far larger. The carrier is taken to be in its band, though many oxides trap holes by themselves. A host's atom between the sites, with an empty site beside it, has sometimes just swung aside by about 1 Å, with its bonds whole. A small v is a vacancy.", "notes_with_values_in_HSE06_unless_they_name_another_method": ["Some of these results are doubtful; see the notes after them."], "band_gap_eV": {"HSE06": 2.54, "DD-r²SCAN": 3.35, "HISS": 3.46, "r²SCAN": 1.26}, "level_above_valence_band_eV": {"HSE06": 2.1, "DD-r²SCAN": 2.58, "HISS": 2.76, "r²SCAN": 1.11}, "distance_between_the_minima_u½Å": {"HSE06": 6.72, "DD-r²SCAN": 6.74, "HISS": 6.46, "r²SCAN": 7.12}, "longest_move_of_an_atom_Å": {"HSE06": 0.53, "DD-r²SCAN": 0.54, "HISS": 0.51, "r²SCAN": 0.55}, "part_of_each_relaxation_energy_from_ions_beyond_the_cell_eV": 0.21, "states": [{"charge": 3, "net_spin_μB": 1, "structure_in_HSE06": "One Li lies between the sites, with 3 O at 1.78 to 1.96 Å, 1 N at 1.93 Å and 1 Zn at 2.44 Å. One N lies 0.87 Å from a 4-fold site of Zn, with 2 O at 1.35 Å and 1 Li at 1.93 Å. A 4-fold site of O is empty, 2.12 Å from the Li and 2.01 Å from the N. Those two atoms are 1.93 Å apart. Of the host's other atoms, these have drawn apart: Zn–O from 1.98 to 3.15 Å.", "relaxation_energy_eV": {"HSE06": 1.36, "DD-r²SCAN": 1.43, "HISS": 1.49, "r²SCAN": 1.23}, "phonon_energy_meV": {"HSE06": 14, "DD-r²SCAN": 14, "HISS": 15, "r²SCAN": 13}, "Huang_Rhys_factor": {"HSE06": 84.0, "DD-r²SCAN": 87.0, "HISS": 87.0, "r²SCAN": 81.0}}, {"charge": 2, "net_spin_μB": 2, "structure_in_HSE06": "One Li lies between the sites, with 3 O at 1.79 to 2.00 Å, 1 N at 1.91 Å and 2 Zn at 2.45 to 2.68 Å. One N lies 0.89 Å from a 4-fold site of Zn, with 2 O at 1.35 Å and 1 Li at 1.91 Å. A 4-fold site of O is empty, 2.05 Å from the Li and 2.12 Å from the N. Those two atoms are 1.91 Å apart. Of the host's other atoms, these have drawn apart: Zn–O from 1.98 to 3.14 Å.", "relaxation_is_a_rough_one_from_an_extended_curve_in": "HSE06, DD-r²SCAN, HISS and r²SCAN", "relaxation_energy_eV": {"HSE06": 1.06, "DD-r²SCAN": 1.18, "HISS": 1.28, "r²SCAN": 0.83}, "phonon_energy_meV": {"HSE06": 15, "DD-r²SCAN": 15, "HISS": 16, "r²SCAN": 12}, "Huang_Rhys_factor": {"HSE06": 61.0, "DD-r²SCAN": 67.0, "HISS": 68.0, "r²SCAN": 52.0}}], "electron_capture": {"reaction": "Li_Zn–N_O(+3) + e⁻ → Li_Zn–N_O(+2)", "centre": "attractive", "energy_released_eV": {"HSE06": 0.45, "DD-r²SCAN": 0.77, "HISS": 0.7, "r²SCAN": 0.15}, "barrier_rests_on_an_extended_curve_in": "HSE06, DD-r²SCAN, HISS and r²SCAN", "barrier_on_the_curves_eV": {"HSE06": 0.09, "DD-r²SCAN": 0.04, "HISS": 0.07}, "Marcus's_barrier_eV": {"HSE06": 0.12, "DD-r²SCAN": 0.06, "HISS": 0.08, "r²SCAN": 0.19}, "absorbed_light_that_frees_the_carrier_eV": {"HSE06": 1.81, "DD-r²SCAN": 2.19, "HISS": 2.19}, "doubts_on_the_cross_section": "A value over 1.7e-13 cm² passes what s-wave scattering allows at 300 K, so it only shows that the capture is very fast.", "direct_multiphonon_cross_section_at_300_K_cm²": {"HSE06": 6.4e-13, "DD-r²SCAN": 5.8e-12, "HISS": 1.6e-12, "r²SCAN": 7.5e-14}, "its_range_among_the_hybrids_in_decades": 1.0, "in_HSE06": {"coupling_eV_per_u½Å": 0.15, "coupling_taken_at": "Li_Zn–N_O(+2)", "Sommerfeld_factor_at_300_K": 27.0, "coefficient_at_300_K_cm³_per_s": 1.5e-05, "cross_section_cm²": {"150 K": 1.5e-13, "450 K": 9.9e-13}, "its_activation_energy_near_300_K_eV": 0.04}}, "hole_capture": {"reaction": "Li_Zn–N_O(+2) + h⁺ → Li_Zn–N_O(+3)", "centre": "repulsive", "energy_released_eV": {"HSE06": 2.1, "DD-r²SCAN": 2.58, "HISS": 2.76, "r²SCAN": 1.11}, "barrier_on_the_curves_eV": {"r²SCAN": 0.0}, "Marcus's_barrier_eV": {"HSE06": 0.16, "DD-r²SCAN": 0.31, "HISS": 0.34, "r²SCAN": 0.0}, "emitted_light_eV": {"HSE06": 0.73, "DD-r²SCAN": 1.16, "HISS": 1.27}, "its_width_at_0_K_eV": {"HSE06": 0.43, "DD-r²SCAN": 0.44, "HISS": 0.45}, "doubts_on_the_cross_section": "A point charge overstates the repulsion of so heavy or weakly screened a carrier.", "direct_multiphonon_cross_section_at_300_K_cm²": {"HSE06": 1.4e-22, "DD-r²SCAN": 2.7e-24, "HISS": 1.1e-24}, "its_range_among_the_hybrids_in_decades": 2.1, "in_HSE06": {"coupling_eV_per_u½Å": 0.011, "coupling_taken_at": "Li_Zn–N_O(+2)", "Sommerfeld_factor_at_300_K": 7.1e-06, "coefficient_at_300_K_cm³_per_s": 1.3e-15, "cross_section_cm²": {"150 K": "under 1e-24", "450 K": 1.9e-21}, "its_activation_energy_near_300_K_eV": 0.18}}, "agreement_between_methods": {"the_level_lies": {"in the gap's upper half": "HSE06, DD-r²SCAN, HISS and r²SCAN"}, "the_lower_barrier_on_the_curves_is": {"neither, within 0.05 eV or both too high": "HSE06", "the electron's": "DD-r²SCAN and HISS", "the hole's": "r²SCAN"}, "the_electron's_capture_is": {"not inverted": "HSE06, DD-r²SCAN, HISS and r²SCAN"}, "the_hole's_capture_is": {"inverted": "HSE06, DD-r²SCAN and HISS", "not inverted": "r²SCAN"}, "range_of_λ_among_the_hybrids_as_percent_of_its_mean": 14}, "atoms_in_HSE06": {"orbital_that_takes_the_carrier": "By Löwdin's projections at x = 0.6 and one k-point, which can make like atoms differ, it has 16% on Zn2 (mostly s), 13% on Zn4 (mostly s), 12% on Zn1 (mostly s) and 8% on Li1 (mostly s), and 13% on the half of the atoms that is furthest from the defect.", "bonds_and_near_distances_that_change_most_Å_from_+3_to_+2": ["Zn2–Zn4 4.04 → 3.23", "Zn1–Zn4 4.02 → 3.26", "Zn4–Li1 2.938 → 2.676", "Zn5–O2 2.283 → 2.214", "O4–Zn4 1.926 → 1.995", "O4–Zn6 2.221 → 2.154", "Zn2–O5 1.900 → 1.964", "Zn7–O6 2.066 → 2.003"], "columns": "atom | place at x = 0, in Å from the defect's middle | move to x = 1, in Å | moments at x = 0 and 1, in μB | Bader charges likewise", "nearest_atoms": ["Li1 | -0.32 -0.86 -0.74 | -0.03 0.07 0.07 | 0.02 0.06 | 0.88 0.88", "N1 | 0.46 -0.33 0.95 | 0.01 -0.09 0.07 | 0.58 0.61 | 0.16 0.15", "O1 | 0.11 -0.62 2.22 | 0.01 -0.09 0.07 | 0.15 0.16 | -0.83 -0.83", "O2 | 1.21 -1.30 0.38 | 0.01 -0.08 0.05 | 0.16 0.17 | -0.86 -0.86", "O3 | -1.86 -1.67 -0.37 | 0.00 0.00 0.02 | 0.01 0.01 | -1.35 -1.36", "O4 | -0.18 -0.70 -2.69 | 0.00 0.07 0.04 | 0.00 0.02 | -1.34 -1.34", "Zn1 | 1.77 2.26 0.57 | -0.30 -0.12 -0.15 | 0.01 0.16 | 1.28 1.15", "Zn2 | -2.10 2.31 0.55 | 0.33 -0.15 -0.18 | 0.00 0.19 | 1.27 1.08", "Zn3 | -1.96 -1.73 -2.32 | 0.02 0.03 0.02 | 0.00 0.00 | 1.29 1.29", "Zn4 | -0.14 1.22 -2.81 | -0.01 0.11 0.52 | 0.00 0.19 | 1.27 1.02", "O5 | -1.74 2.13 2.41 | 0.02 -0.02 -0.07 | 0.00 0.02 | -1.29 -1.29", "Zn5 | 1.42 -3.57 0.52 | 0.00 -0.01 0.02 | 0.01 0.01 | 1.32 1.32", "Zn6 | -0.20 -0.72 -4.91 | -0.01 0.08 0.10 | 0.00 0.00 | 1.30 1.30", "O6 | -0.13 1.20 -5.28 | 0.00 0.01 -0.11 | 0.00 0.00 | -1.31 -1.30", "Zn7 | -0.12 1.21 -7.34 | 0.00 -0.01 -0.05 | 0.00 0.00 | 1.31 1.31"]}, "curves_in_HSE06": {"columns": "x | Q in u½Å | the cell's energy in eV above its own minimum, of Li_Zn–N_O(+3) | of Li_Zn–N_O(+2). Brackets mark a point that the curve leaves out, as one charge's electrons are changing their state there or before it, and a dash one that wasn't obtained.", "points": ["-1.25 | -8.42 | 2.723 | (2.931)", "-1.02 | -6.84 | 1.499 | (1.726)", "-0.72 | -4.87 | 0.650 | (0.897)", "-0.36 | -2.42 | 0.144 | (0.404)", "0.00 | 0.00 | 0.000 | (0.242)", "0.20 | 1.34 | 0.043 | (0.232)", "0.40 | 2.69 | 0.175 | (0.213)", "0.60 | 4.03 | 0.400 | 0.135", "0.80 | 5.38 | 0.726 | 0.042", "1.00 | 6.72 | 1.155 | 0.000", "1.38 | 9.31 | 2.276 | 0.212", "1.63 | 10.97 | (3.180) | 0.627", "1.91 | 12.84 | (4.179) | 1.435", "2.18 | 14.63 | – | 2.670"]}, "host_crystal": {"primitive_cell_Å": ["3.2354 0.0000 0.0000", "-1.6177 2.8020 0.0000", "0.0000 0.0000 5.2115"], "supercell_matrix": [[2, 4, -1], [1, -3, -1], [-4, -3, -1]], "nearest_image_Å": 12.4, "means_over_directions_in_r²SCAN": {"optical_permittivity": 4.36, "static_permittivity": 9.08, "mean_longitudinal_optical_phonon_meV": 70}, "masses_of_one_band_and_valley_in_HSE06": {"electron": {"density_of_states": 0.25, "harmonic_mean": 0.25}, "hole": {"density_of_states": 1.7, "harmonic_mean": 0.7}}}, "notes_on_the_results": {"notes_with_values_in_HSE06_unless_they_name_another_method": ["In Li_Zn–N_O(+3), Li has left its site.", "Li_Zn–N_O(+3) is never the lowest charge (a negative U), by at least 0.06 eV: +4 and +2 are equal at 0.42 eV from the valence band's edge.", "This Li_Zn–N_O(+2) lies 1.74 eV above the lowest that was found at that charge, and so is metastable. The level between the two charges' lowest states is at 0.36 eV from the valence band's edge.", "In Li_Zn–N_O(+2), Li has left its site."]}, "run_times": ["HSE06 relaxation and search for lower electronic states in our DFT code, 4 runs (140 atoms): 19 to 67 s each on one H100.", "HSE06 in our DFT code: both charges' relaxations, the points of both curves, and the searches for lower electronic states (140 atoms): 195 s on one H100.", "HSE06 relaxation of the perfect supercell, and band edges in the primitive cell, in our DFT code (140 atoms): 13 s on one H200.", "HSE06 electron–phonon couplings with the band edges in our DFT code (140 atoms): 73 s on one H100.", "DD-r²SCAN in our DFT code: both charges' relaxations, the points of both curves, and the searches for lower electronic states (140 atoms): 278 s on one H100.", "DD-r²SCAN relaxation of the perfect supercell, and band edges in the primitive cell, in our DFT code (140 atoms): 17 s on one H200.", "HISS in our DFT code: both charges' relaxations, the points of both curves, and the searches for lower electronic states (140 atoms): 468 s on one H100.", "HISS relaxation of the perfect supercell, and band edges in the primitive cell, in our DFT code (140 atoms): 26 s on one H200.", "r²SCAN in our DFT code: both charges' relaxations, the points of both curves, and the searches for lower electronic states (140 atoms): 979 s on 32 vCPUs (Intel Xeon 6975P-C).", "r²SCAN relaxation of the perfect supercell, and band edges in the primitive cell, in our DFT code (140 atoms): 12 s on 32 vCPUs (AMD EPYC)."]}